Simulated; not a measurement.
{"film": "amorphous In–Ga–Zn oxide (In:Ga:Zn = 5:1:6)", "defect": "an oxygen vacancy", "method": "Plane-wave PAW DFT in VASP 6.6.1, with the potentials In_d, Ga_d_GW, Zn, O and H, at 450 eV, in a periodic amorphous cell of about 72 metal atoms, made self-consistent at the one k-point (¼, ¼, ¼). Each run begins with a rough one in PBEsol, which in a charged cell gives a BRMIX warning, as it starts from neutral atoms. Every run is a single point at a structure that r²SCAN relaxed in our DFT code, in a cell that a learned potential had quenched. A defect's structure is a minimum from a search about one site. It needn't be the lowest there, nor its charge the stable one. The cell has one defect for about 100 O, and a uniform background cancels any charge. Its O are matched to the perfect film's by the least movement, which also names any vacant site, and a distance from the defect is from the nearest of that site and its H. r²SCAN and LAK are meta-GGAs, and HSE06 is a screened hybrid. A shift is a core electron's binding energy, as XPS sees it, less its element's mean in the perfect cell. An initial-state shift has no hole, and is that of the depth of r²SCAN's 1s level, for the metals too. A shift with the hole comes from the cost in total energy of taking an electron from one atom's O 1s, In 3d, Ga 2p or Zn 2p shell and out of the cell, while the valence electrons relax, without spin, and the atoms and the other core electrons are held. That cost less the 1s level's depth is set against its mean over eight O, or two atoms of that metal, drawn at random from the perfect cell, and the difference is added to the initial-state shift. A defect's cell is aligned with the perfect one on the levels of the half of the atoms that lie furthest from the defect. The atoms described are any hydroxyl's O, the nearest metal to any H on metal and, where electrons are trapped, the nearby metal or pair of metals whose spheres gain most s electrons in r²SCAN. Beside an H, those must also match the metals that hold the electrons in our DFT code. If that leaves no O or no metal, the most changed one is added, which is that within 4 Å whose 1s level the defect moves most, up or down. In, Ga and Zn count as bonded to O within 2.65, 2.35 and 2.5 Å, and to H within 2.45, 2.2 and 2.25, and H to O within 1.3.", "film's_making": "The film is modelled by 7 cubic, periodic and stoichiometric cells of 162 atoms, with no surface and no hydrogen of their own. A learned potential cooled each from a melt, at 10 K/ps from 1,900 to 700 K, at no pressure. 1 more of this film's cells was dropped for beginning to crystallise. r²SCAN relaxed the cells to zero pressure, though a cube keeps a shear stress of about 1 GPa, and aged them: it put a vacancy (neutral, and +2) or a proton at each O, or a hydride beside each metal atom, relaxed, undid that and relaxed again, and kept any form that was over 0.04 eV lower with no O–O or metal–metal bond. A wider search can still find lower ones. A sputtered or ALD film isn't made so, and its structure may differ.", "known_errors": "An initial-state shift can have the wrong sign beside a defect: in our first 450 or so defects, r²SCAN's hole added 0.4 to 1.0 eV at a hydroxyl, and took 0.3 to 1.0 eV from a metal with trapped electrons, 0.2 ± 0.1 from a hydride's metal and 0.1 ± 0.2 from an O beside a vacancy. Beside a charged defect that was alone, with no free carriers, the shifts would be roughly 0.2 eV higher for each positive charge and lower for each negative one, which can be 100% of them, and that isn't added. The few drawn atoms leave the zero of the shifts with a hole unsure by about 0.04 eV, or 8% of a shift of 0.5 eV. In five defects' cells, a cutoff of 600 eV or four k-points moved r²SCAN's shifts by at most 0.01 eV, or 2% of their mean size. Between gases, such shifts were within about 5% of those of PySCF with all electrons, though each metal had only two or three gases. No larger cell was tried, and no second code has repeated a film.", "lab_check": "Against hydroxyls' measured O 1s shifts in eight crystalline hydroxides and oxyhydroxides, r²SCAN's were 14% (0.16 eV) off on average, mostly too small, which passes our bar of 25%. LAK's and HSE06's were 12% off. In amorphous InGaZnO₄, ZnGa₂O₄ and ZnAl₂O₄, seven separations of O 1s from a metal's line, less the same in that metal's own oxide, were 92% (0.23 eV) off in r²SCAN, which misses that bar, though the sources themselves scatter by 0.1 to 0.3 eV. The shifts of metal–metal bonds in GaSe and InSe had the right sign and were 33% too small, but are too few for a test. No shift at a vacancy or a hydride was checked.", "series": "XPS shifts: oxygen vacancies in amorphous In–Ga–Zn oxide (In:Ga:Zn = 5:1:6)", "cell": {"name": "cell 1, site 137", "atoms_with_no_defect": "In30 Ga6 Zn36 O90", "side_Å": 12.66, "film's_density_g/cm³": 6.14}, "charge": "0", "metals_about_the_vacant_site_in_the_perfect_film": "InZn3", "atoms_within_4_Å_of_the_defect_or_described_below,_by_their_numbers_in_this_cell,_xyz_in_Å": "the vacant site: 0.00 0.00 0.00; In 18: -0.23 0.69 -1.34; Zn 70: 0.80 0.88 0.99; Zn 71: 1.59 -1.73 0.29; O 96: -0.56 -1.20 -2.30; O 127: 1.92 -0.48 1.78; O 117: -2.36 0.87 -1.01; O 97: -0.36 0.96 2.70; Zn 67: -1.92 0.00 2.22; O 140: 0.23 -3.15 0.15; O 121: 2.50 -1.54 -1.40; O 131: 1.02 2.84 1.30; O 75: 0.40 2.73 -1.83; O 89: -2.74 -1.43 1.29; O 78: 2.91 1.57 -0.58; In 9: -3.29 -0.98 -0.81; O 145: 1.38 0.59 -3.19; Zn 58: 1.36 -1.36 -3.07; In 28: -1.59 -3.20 1.16; O 112: -2.84 1.76 1.76; Ga 35: 0.65 3.78 -0.25; In 19: -1.14 2.98 2.24; In 5: -0.84 -3.33 -1.88; Zn 60: -3.01 2.57 -0.28", "about_this_form": ["In r²SCAN this form's highest filled level lies over the conduction edge or within 0.3 eV of it, so in a larger cell the band may take its electrons."], "atoms": [{"line": "O 1s of atom 97", "is": "the most changed O within 4 Å", "neighbours_(and_how_many_O_each_metal_has)": "Zn at 1.89 Å (4 O), Zn at 1.91 Å (4 O), Zn at 2.07 Å (3 O), In at 2.21 Å (7 O)", "from_the_defect_Å": 2.88, "in_the_perfect_film": "Zn at 1.88 Å (4 O), Zn at 2.00 Å (5 O), In at 2.13 Å (7 O), Zn at 2.32 Å (5 O)", "moved_from_there_Å": 0.1, "initial-state_shift_in_r²SCAN_eV": 0.04, "of_which_the_change_from_the_perfect_film_eV": 0.71, "shift_with_the_hole_eV": {"r²SCAN": 0.05, "LAK": 0.03, "HSE06": 0.01}}, {"line": "In 3d of atom 18", "is": "a metal with a share of the trapped electrons", "neighbours": "O at 2.14, 2.17, 2.19 and 2.46 Å; nearest metal Zn at 2.54 Å", "from_the_defect_Å": 1.52, "in_the_perfect_film": "O at 2.10, 2.15, 2.18, 2.18, 2.21 and 2.25 Å; nearest metal Zn at 3.11 Å", "moved_from_there_Å": 0.59, "s_electrons_gained_in_r²SCAN": 0.16, "initial-state_shift_in_r²SCAN_eV": 0.05, "of_which_the_change_from_the_perfect_film_eV": 0.46, "shift_with_the_hole_eV": {"r²SCAN": -0.51, "LAK": -0.54, "HSE06": -0.62}}, {"line": "Zn 2p of atom 70", "is": "a metal with a share of the trapped electrons", "neighbours": "O at 1.93, 2.00 and 2.07 Å; nearest metal In at 2.54 Å", "from_the_defect_Å": 1.54, "in_the_perfect_film": "O at 1.94, 1.94, 1.98, 2.12 and 2.33 Å; nearest metal Zn at 2.75 Å", "moved_from_there_Å": 0.54, "s_electrons_gained_in_r²SCAN": 0.09, "initial-state_shift_in_r²SCAN_eV": 0.52, "of_which_the_change_from_the_perfect_film_eV": 0.86, "shift_with_the_hole_eV": {"r²SCAN": -0.2, "LAK": -0.28, "HSE06": -0.28}}], "other_atoms_within_4_Å": {"columns": "the atom (and its neighbours), its distance from the defect in Å, its initial-state shift in r²SCAN, and the change in that from the perfect film, in eV", "rows": ["Zn 71 (4 O) 2.37 0.56 0.57", "O 96 (In3Zn) 2.65 0.19 0.20", "O 127 (InZn3) 2.66 0.36 0.42", "O 117 (In2Zn, was In2Zn2) 2.71 -0.40 -0.04", "Zn 67 (4 O, was 5 O) 2.93 0.39 0.69", "O 140 (In3Zn) 3.16 0.38 -0.03", "O 121 (InZn3) 3.26 0.34 0.02", "O 131 (InGaZn2) 3.28 0.22 0.03", "O 75 (In2GaZn) 3.31 0.21 0.03", "O 89 (In3Zn) 3.35 0.37 0.22", "O 78 (In2Zn, was In2Zn2) 3.36 -0.53 -0.38", "In 9 (5 O) 3.52 -0.02 -0.01", "O 145 (In2Zn2) 3.52 -0.46 -0.20", "Zn 58 (5 O, was 4 O) 3.63 -0.05 -0.05", "In 28 (5 O) 3.76 0.41 0.07", "O 112 (In2Zn2) 3.78 -0.18 0.10", "Ga 35 (4 O, was 5 O) 3.85 0.04 0.00", "In 19 (7 O) 3.90 0.19 0.17", "In 5 (6 O) 3.92 -0.51 -0.03", "Zn 60 (5 O) 3.97 -0.07 0.12"]}, "initial-state_shifts_in_r²SCAN_of_the_cell's_89_O": {"mean_change_from_the_perfect_film_of_the_12_within_4_Å_eV": 0.09, "greatest_eV": {"here": 1.05, "at_the_same_sites_in_the_perfect_film": 1.07}, "number_over_+0.8_eV": {"here": 1, "at_the_same_sites_in_the_perfect_film": 1}}, "mean_seconds_for_one_hole_on_16_vCPUs,_with_the_last_two_starting_from_r²SCAN's_orbitals": {"the start in PBEsol": 221, "r²SCAN": 378, "LAK": 459, "HSE06": 2473}, "run_times": ["r²SCAN ground state, with core levels and field gradients, in VASP, 2 runs (161 to 162 atoms): 499 to 756 s each on 16 vCPUs (AMD EPYC, Intel Xeon).", "single points with a core hole in r²SCAN, then LAK, then HSE06, in VASP, 3 runs (161 atoms): 3,315 to 3,852 s each on 16 vCPUs (AMD EPYC, Intel Xeon).", "LAK ground state, with core levels and field gradients, in VASP (161 atoms): 573 s on 16 vCPUs (Intel Xeon).", "HSE06 ground state, with core levels and field gradients, in VASP (161 atoms): 3,786 s on 16 vCPUs (AMD EPYC)."]}